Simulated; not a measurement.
{"material": "amorphous SiO₂/largely crystalline HfO₂ with an oxide layer of 50% Be and 50% In", "family": "dipole layers between amorphous silica and largely crystalline hafnia", "design": {"dopant": "Be", "codopant": "In", "share": 50}, "added_cations_1e14_per_cm2": {"Be": 3.63, "In": 3.63}, "method": "Learned potentials made this structure. NEP89 quenched the two films, and PET-MAD relaxed them, and then, with every mass set to 25 u, melted the middle of the stack at 5000 K, held it at 3200 K for 4.5 ps, cooled it to 1400 K in 9 ps and then to 100 K, and relaxed it. r²SCAN at 500 eV (PAW, Γ point, dipole correction) then relaxed it for up to 12 steps, towards 0.12 eV/Å. Atoms tagged 0 stayed where the potentials put them, and those tagged 2 moved as one body. The undoped stacks' and crystalline oxides' values were calculated beforehand in the DFT code, with the same PAW files. A threshold shift is the vacuum step of a blank, which is the same stack with a layer of HfO₂, less this stack's.", "check_against_measurements": "This method missed its check: for six elements, differences between mean shifts were 0.32 V off, where 0.25 was allowed and predicting no change gives 0.44. That supports a large change's direction, and not its size. The other quantities are unchecked. No measured shift was compared for Be. No measured shift was compared for In.", "limits": "There is no silicon channel, gate metal or fixed charge, and the layer was put at the interface by hand. The potentials have no explicit long-range electrostatics. PET-MAD's energies favour large dipoles more than r²SCAN's do, so it probably exaggerates differences between layers. The slab's free faces can set its gap. The melt's height is fixed by an assumed volume for each oxide, which the added thickness mostly repeats.", "note": "This is one small glass. Its step scatters from glass to glass by 0.6 to 1.2 V, depending on the layer, so only the mean of many is a prediction. A state's shares are as the DFT code divides it among the atoms, and another division would give other shares.", "zero_of_the_shifts": "The blank only adds HfO₂ to HfO₂, which should shift nothing, yet its vacuum step lies 0.26 ± 0.05 V from that of the stack with no layer, for an unknown cause. So the zero of these shifts is unsure by about that much, and those from the blank were mostly more negative than the measured ones. This layer's mean shift is negative from the blank and positive from the stack with no layer, so the calculation doesn't show which way it moves a threshold.", "threshold_shift_of_all_cells_V": {"mean": -0.078, "standard_error": 0.077, "cells": 125, "mean_from_the_stack_with_no_layer": 0.182}, "r2SCAN": {"vacuum_step_hafnia_less_silica_eV": -2.442, "slab_gap_eV": 3.375, "highest_filled_state_shares": {"O": 0.95, "Si": 0.0, "Hf": 0.02, "In": 0.01, "Be": 0.01}, "lowest_empty_state_shares": {"O": 0.39, "Si": 0.0, "Hf": 0.61, "In": 0.0, "Be": 0.0}, "threshold_shift_V": 1.474, "largest_force_left_eV_per_angstrom": 0.078, "dopants": {"Be": {"effective_coordination_number": 3.11, "oxygen_bond_angstrom": 1.558, "share_of_its_oxygens_on_Si": 0.23, "share_of_its_oxygens_on_Hf": 0.77}, "In": {"effective_coordination_number": 4.59, "oxygen_bond_angstrom": 2.096, "share_of_its_oxygens_on_Si": 0.38, "share_of_its_oxygens_on_Hf": 0.62}}, "Si_O_Si_bridges": 44, "oxygens_on_one_Si": 8, "O_O_bonds": 0}, "structure_from_the_learned_potentials": {"cell_angstrom": [10.5, 10.5, 29.0], "elements": "O O O Si O O Si O O Si Si Si O O Si Si O Si O Si O Si Si Si O O Si O Si O O O Si Si O O Si O O Si O O Si O O O O O O O O O O Si O Si Si O O Si O O O O O O O O Si O O O O Hf Hf O O O O O O O O Hf Hf O O Hf O O O Hf O O O O Hf Hf O O O O Hf O Hf O O O Hf O Hf Hf O O O O O Hf Hf Hf O O O Hf Hf O O Hf O Hf O O O Hf O Hf O O O O Hf O Hf O In Be In Be O In O O O O O O O Be O Be In O", "tags": "011011110011110001000010000011011101011110111101000011001110011110001010212112212221211212111111112222111222212212111221122122111222221121122211111111111111111111", "positions_angstrom": [[9.99, 1.163, 5.676], [6.714, 0.939, 11.309], [3.801, 8.374, 13.44], [6.334, 0.602, 7.466], [10.016, 8.256, 9.625], [4.743, 5.944, 18.896], [7.368, 3.519, 12.227], [0.857, 8.29, 11.546], [8.33, 4.993, 8.169], [7.31, 4.896, 9.433], [10.384, 1.666, 9.62], [4.129, 8.55, 10.073], [7.599, 9.066, 10.714], [0.097, 3.048, 10.423], [10.016, 8.405, 8.057], [2.273, 7.023, 7.286], [2.165, 5.665, 6.388], [7.394, 7.567, 11.309], [5.89, 4.426, 8.752], [10.462, 2.546, 6.465], [2.137, 4.033, 8.458], [7.879, 7.685, 6.243], [4.189, 3.261, 11.483], [8.198, 4.75, 6.552], [9.816, 9.944, 7.556], [5.176, 10.099, 6.914], [4.969, 8.501, 7.136], [7.59, 0.715, 6.448], [5.149, 0.627, 11.608], [7.157, 6.4, 10.165], [8.616, 7.689, 7.68], [4.266, 1.764, 10.837], [0.284, 4.442, 11.237], [10.127, 7.373, 10.985], [2.608, 6.528, 8.811], [7.717, 3.943, 10.68], [9.007, 10.452, 6.231], [4.608, 2.683, 15.171], [3.999, 4.383, 10.329], [7.641, 0.114, 10.275], [2.167, 10.182, 12.379], [3.49, 7.952, 6.692], [4.613, 7.226, 12.604], [10.057, 5.791, 10.604], [8.978, 0.974, 10.033], [4.87, 0.706, 13.197], [8.546, 9.016, 5.479], [10.428, 4.15, 12.761], [6.987, 0.029, 8.831], [0.841, 7.789, 7.335], [8.214, 6.169, 5.709], [1.482, 3.083, 6.105], [4.053, 7.261, 11.056], [2.467, 9.238, 13.728], [6.249, 7.796, 6.398], [5.566, 3.624, 7.353], [2.67, 5.057, 9.636], [6.222, 7.545, 12.43], [0.898, 0.473, 10.173], [2.477, 4.132, 6.873], [10.492, 2.224, 8.048], [5.688, 3.418, 12.239], [4.871, 9.702, 10.927], [2.643, 9.162, 9.823], [4.353, 5.84, 13.321], [5.664, 2.043, 7.666], [4.088, 3.887, 6.725], [4.992, 8.235, 8.725], [1.559, 9.679, 10.93], [6.736, 4.058, 6.305], [1.769, 5.022, 10.952], [9.41, 3.754, 6.122], [3.619, 0.471, 21.507], [8.973, 0.422, 19.378], [2.206, 5.728, 21.992], [6.478, 5.172, 15.899], [2.284, 7.577, 17.867], [8.827, 2.23, 23.472], [8.829, 9.225, 23.473], [8.991, 9.992, 14.98], [1.091, 0.479, 21.707], [6.342, 3.98, 21.707], [0.769, 9.229, 23.519], [9.148, 1.153, 16.048], [10.123, 0.478, 23.099], [7.697, 5.712, 19.832], [7.43, 4.597, 13.51], [2.207, 9.228, 21.992], [9.991, 7.935, 17.461], [8.828, 5.73, 23.474], [0.646, 9.932, 16.391], [9.062, 4.194, 19.328], [7.848, 2.261, 19.728], [2.4, 9.257, 19.903], [2.358, 5.628, 19.872], [5.704, 3.539, 18.779], [3.516, 7.429, 19.355], [8.437, 4.774, 15.361], [8.87, 7.473, 21.514], [3.577, 9.226, 23.465], [8.871, 0.474, 21.516], [0.769, 2.229, 23.52], [1.088, 9.093, 18.144], [7.26, 7.547, 17.913], [10.045, 8.356, 15.387], [6.343, 0.481, 21.706], [3.618, 3.975, 21.509], [1.09, 3.978, 21.704], [4.871, 7.478, 23.094], [5.619, 0.88, 18.81], [7.459, 9.229, 22.0], [2.205, 2.229, 21.991], [7.642, 9.297, 19.867], [6.017, 2.228, 23.52], [1.213, 8.387, 14.294], [9.269, 6.502, 15.162], [10.175, 1.463, 18.067], [4.87, 0.477, 23.092], [10.123, 3.978, 23.098], [1.6, 2.367, 17.852], [2.779, 2.176, 19.732], [1.092, 7.478, 21.706], [6.344, 7.48, 21.709], [3.87, 4.097, 19.306], [4.871, 3.978, 23.093], [6.017, 5.728, 23.521], [7.396, 1.888, 15.837], [6.432, 9.428, 17.907], [10.183, 9.302, 19.589], [7.457, 2.229, 21.999], [3.576, 2.226, 23.462], [3.578, 5.73, 23.464], [0.77, 5.727, 23.518], [10.123, 7.477, 23.098], [4.773, 8.968, 19.029], [8.868, 7.574, 19.215], [3.62, 7.474, 21.507], [8.394, 2.405, 12.718], [9.579, 3.046, 15.037], [8.868, 3.977, 21.516], [7.458, 5.729, 22.001], [6.017, 9.23, 23.52], [3.783, 0.299, 19.391], [2.484, 0.372, 17.806], [5.324, 4.431, 14.331], [0.984, 5.254, 19.241], [6.522, 5.489, 17.932], [6.402, 2.206, 18.964], [8.452, 4.457, 17.481], [5.799, 0.929, 15.048], [0.516, 3.802, 18.897], [5.624, 9.802, 16.23], [8.866, 7.434, 12.015], [2.915, 3.825, 17.659], [2.786, 10.42, 14.846], [8.135, 0.028, 17.623], [3.083, 3.261, 12.655], [9.586, 3.075, 13.44], [10.173, 5.991, 19.464], [1.89, 0.322, 16.074], [2.955, 1.937, 14.156], [1.572, 1.89, 15.882]]}, "structure_after_r2SCAN": {"cell_angstrom": [10.5, 10.5, 29.0], "elements": "O O O Si O O Si O O Si Si Si O O Si Si O Si O Si O Si Si Si O O Si O Si O O O Si Si O O Si O O Si O O Si O O O O O O O O O O Si O Si Si O O Si O O O O O O O O Si O O O O Hf Hf O O O O O O O O Hf Hf O O Hf O O O Hf O O O O Hf Hf O O O O Hf O Hf O O O Hf O Hf Hf O O O O O Hf Hf Hf O O O Hf Hf O O Hf O Hf O O O Hf O Hf O O O O Hf O Hf O In Be In Be O In O O O O O O O Be O Be In O", "tags": "011011110011110001000010000011011101011110111101000011001110011110001010212112212221211212111111112222111222212212111221122122111222221121122211111111111111111111", "positions_angstrom": [[9.99, 1.163, 5.676], [6.81, 0.963, 11.279], [3.964, 8.534, 13.452], [6.334, 0.602, 7.466], [10.032, 8.369, 9.627], [5.047, 6.366, 18.646], [7.428, 3.609, 12.176], [0.887, 8.376, 11.545], [8.33, 4.993, 8.169], [7.31, 4.896, 9.433], [10.417, 1.696, 9.612], [4.154, 8.612, 10.06], [7.634, 9.06, 10.692], [0.077, 3.09, 10.416], [10.016, 8.405, 8.057], [2.273, 7.023, 7.286], [2.165, 5.665, 6.388], [7.444, 7.569, 11.298], [5.89, 4.426, 8.752], [10.462, 2.546, 6.465], [2.137, 4.033, 8.458], [7.879, 7.685, 6.243], [4.282, 3.368, 11.39], [8.198, 4.75, 6.552], [9.816, 9.944, 7.556], [5.176, 10.099, 6.914], [4.969, 8.501, 7.136], [7.59, 0.715, 6.448], [5.229, 0.723, 11.507], [7.161, 6.379, 10.192], [8.616, 7.689, 7.68], [4.401, 1.884, 10.721], [0.267, 4.535, 11.136], [10.18, 7.447, 10.948], [2.608, 6.528, 8.811], [7.808, 3.922, 10.622], [9.007, 10.452, 6.231], [4.886, 2.846, 15.049], [4.048, 4.508, 10.276], [7.699, 0.102, 10.244], [2.292, 10.266, 12.311], [3.49, 7.952, 6.692], [4.683, 7.336, 12.612], [10.132, 5.898, 10.447], [9.04, 0.948, 10.015], [4.979, 0.852, 13.104], [8.546, 9.016, 5.479], [10.309, 4.368, 12.65], [6.987, 0.029, 8.831], [0.841, 7.789, 7.335], [8.214, 6.169, 5.709], [1.482, 3.083, 6.105], [4.09, 7.362, 11.086], [2.642, 9.414, 13.691], [6.249, 7.796, 6.398], [5.566, 3.624, 7.353], [2.675, 5.075, 9.61], [6.296, 7.59, 12.442], [0.973, 0.552, 10.169], [2.477, 4.132, 6.873], [10.492, 2.224, 8.048], [5.759, 3.551, 12.173], [4.894, 9.798, 10.866], [2.663, 9.191, 9.784], [4.378, 5.972, 13.357], [5.664, 2.043, 7.666], [4.088, 3.887, 6.725], [4.992, 8.235, 8.725], [1.613, 9.741, 10.904], [6.736, 4.058, 6.305], [1.788, 5.02, 10.933], [9.41, 3.754, 6.122], [3.972, 0.896, 21.261], [9.297, 0.831, 19.162], [2.559, 6.153, 21.746], [6.747, 5.5, 15.728], [2.595, 8.005, 17.614], [9.18, 2.654, 23.226], [9.182, 9.65, 23.227], [9.15, 10.298, 14.75], [1.444, 0.903, 21.461], [6.695, 4.404, 21.461], [1.122, 9.654, 23.273], [9.412, 1.43, 15.861], [10.476, 0.902, 22.853], [8.029, 6.112, 19.597], [7.54, 4.769, 13.371], [2.56, 9.652, 21.747], [10.295, 8.274, 17.283], [9.181, 6.154, 23.228], [0.751, 10.384, 16.231], [9.406, 4.58, 19.074], [8.145, 2.665, 19.492], [2.71, 9.672, 19.664], [2.678, 6.05, 19.623], [6.019, 3.952, 18.561], [3.823, 7.846, 19.097], [8.672, 5.067, 15.136], [9.223, 7.897, 21.269], [3.93, 9.65, 23.219], [9.224, 0.898, 21.27], [1.122, 2.654, 23.274], [1.373, 9.493, 17.923], [7.571, 7.942, 17.707], [10.185, 8.664, 15.241], [6.696, 0.905, 21.461], [3.97, 4.4, 21.263], [1.442, 4.403, 21.458], [5.223, 7.903, 22.848], [5.92, 1.287, 18.547], [7.812, 9.654, 21.754], [2.558, 2.654, 21.746], [7.958, 9.699, 19.654], [6.37, 2.653, 23.274], [1.386, 8.582, 14.273], [9.436, 6.824, 14.989], [10.476, 1.92, 17.925], [5.223, 0.902, 22.847], [10.476, 4.402, 22.852], [1.909, 2.79, 17.599], [3.094, 2.596, 19.487], [1.445, 7.902, 21.46], [6.697, 7.904, 21.463], [4.185, 4.508, 19.046], [5.223, 4.402, 22.847], [6.37, 6.152, 23.275], [7.631, 2.188, 15.79], [6.737, 9.807, 17.678], [10.507, 9.703, 19.382], [7.81, 2.654, 21.753], [3.928, 2.651, 23.217], [3.93, 6.154, 23.218], [1.123, 6.152, 23.273], [10.476, 7.902, 22.852], [5.07, 9.388, 18.786], [9.18, 7.972, 19.011], [3.972, 7.898, 21.262], [8.385, 2.469, 12.767], [9.788, 3.281, 14.903], [9.221, 4.401, 21.27], [7.811, 6.154, 21.755], [6.37, 9.655, 23.274], [4.087, 0.715, 19.132], [2.739, 0.755, 17.577], [5.5, 4.65, 14.304], [1.3, 5.701, 18.994], [6.847, 5.9, 17.725], [6.722, 2.611, 18.675], [8.771, 4.84, 17.252], [6.193, 1.193, 14.774], [0.859, 4.267, 18.6], [5.991, 10.067, 15.967], [8.926, 7.436, 11.984], [3.257, 4.215, 17.392], [2.95, 10.617, 14.773], [8.487, 0.341, 17.436], [3.141, 3.354, 12.516], [9.628, 3.207, 13.341], [10.493, 6.399, 19.277], [2.062, 0.676, 15.92], [3.249, 2.083, 14.027], [1.835, 2.237, 15.674]]}, "run_times": ["melt and quench of 2 cells with the learned potential PET-MAD, 64 runs (162 atoms): 2,107 to 5,176 s each on 4 vCPUs (AMD EPYC, Intel Xeon).", "r²SCAN relaxation, 128 runs (162 atoms): 114 to 849 s each on 16 vCPUs (AMD EPYC, Intel Xeon).", "HSE06 single point, 4 runs (162 atoms): 663 to 802 s each on 16 vCPUs (Intel Xeon)."]}